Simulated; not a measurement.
{"material": "amorphous Zr₅₈La₃₀Si₁₂ oxide", "nominal_atomic_percent": {"La": 10.53, "O": 64.91, "Si": 4.21, "Zr": 20.35}, "how_its_cells_were_made": "The learned potential PET-MAD-S 1.6 cooled 6 melts of about 98 atoms (starting temperature 3800 to 4500 K) at 84 to 98 K/ps, with its pressure corrected to DFT's, to 45% of their starting temperature, and then to 300 K in a few ps. VASP, in r²SCAN+rVV10 without spin, then relaxed each glass's atoms and volume at 0 K. Springs kept the hot anions from pairing. So fast a quench leaves more disorder than a real glass has, and the composition may really crystallise or unmix.", "cells": 6, "density": {"method": "The volume that VASP's r²SCAN+rVV10 gave after the learned potential's quench.", "known_error": "It was 4% from the measured density (root mean square) in 45 oxide glasses and dense films.", "g_per_cm3": 5.43}, "thermal_conductivity": {"method": "Calculated by the harmonic theory of Allen and Feldman, in r²SCAN+rVV10 without spin, by our plane-wave PAW DFT code. That relaxed each cell's atoms again at its volume, to 0.003 eV/Å, and found its force constants by perturbation theory, at 500 eV and Γ. They were interpolated to 4×4×4 wavevectors, with the long-ranged forces of the Born charges. A mode's diffusivity sums its couplings to the others by the heat flux, and we gave that sum's delta function a Gaussian's standard deviation of 1.1 meV, which is four spacings of the lower half of the modes. The modes have Bose–Einstein statistics, and the structure is frozen at every temperature. Anharmonicity, the long free paths of sound waves, any electrons' heat and a film's interfaces are left out.", "known_error": "It usually reads low, and it failed its check on films. For about 55 bulk oxide glasses at room temperature, it gave a median 0.8 of the measured value, and 0.65 to 1.1 for eight in ten. About a quarter of those were measured as diffusivities, which we multiplied by our own heat capacities. For 19 oxide and nitride films the median was 0.8 too, but that range was 0.5 to 1.6, and it predicted the changes between one laboratory's films no better than assuming none. In–Zn and In–Ga–Zn oxides read 0.45 to 0.75, and no oxide of Hf or Zr could be checked. Other temperatures are nearly unchecked, and the cold values can be much lower still, as Si₃N₄'s was at 100 K.", "numerical_tests": "In tests on three to fourteen oxide cells each, other k-points, a higher cutoff or HSE06 moved the value at 300 K by under 2%. Twice the atoms moved Al₂O₃'s by 2%, and SiO₂'s by −1 ± 8%. VASP's force constants, with our own sum, agreed within 3% in two cells.", "at_300_k_w_per_m_k": 0.822, "its_standard_error_over_the_cells": 0.01, "by_cell_at_300_k_w_per_m_k": {"1": 0.829, "2": 0.787, "3": 0.82, "4": 0.789, "5": 0.851, "6": 0.855}, "thermal_diffusivity_at_300_k_mm2_per_s": 0.356, "by_temperature_w_per_m_k": {"100 K": 0.417, "150 K": 0.577, "200 K": 0.69, "250 K": 0.768, "300 K": 0.822, "400 K": 0.888, "500 K": 0.924, "600 K": 0.945}}, "minimum_thermal_conductivity": {"method": "Cahill and Pohl's formula, for comparison, with the speeds of sound from Voigt's averages of VASP's r²SCAN+rVV10 elastic constants. For those a learned potential proposed how the ions follow a strain.", "known_error": "For about 75 oxides and nitrides, the value at 300 K was a median 1.0 times the measured one, and 0.7 to 1.6 for eight in ten. Such cells' Young's moduli average about a fifth under the measured ones, so the speeds are probably a tenth low.", "longitudinal_and_transverse_speeds_km_per_s": [5.47, 2.81], "at_300_k_w_per_m_k": 0.95, "at_high_temperature_w_per_m_k": 1.1}, "thermodynamics": {"method": "Our harmonic sums over the same r²SCAN+rVV10 modes of our DFT code, at constant volume.", "known_error": "They weren't checked against measurements. They leave out anharmonicity, expansion, the glass transition and the configurational entropy.", "heat_capacity_j_per_g_k": {"100 K": 0.179, "150 K": 0.27, "200 K": 0.339, "250 K": 0.389, "300 K": 0.425, "400 K": 0.472, "500 K": 0.498, "600 K": 0.515}, "vibrational_entropy_at_300_k_j_per_k_and_mole_of_atoms": 20.3, "zero_point_energy_mev_per_atom": 67.4}, "vibrations": {"method": "Our sums over the same harmonic r²SCAN+rVV10 modes and Allen–Feldman diffusivities of our DFT code, with the cells pooled. A participation ratio is 1 where all atoms share a mode's energy equally.", "known_error": "They weren't checked against measurements. In four cells of various glasses, VASP's wavenumbers agreed within about 5 cm⁻¹ (root mean square). So small a cell describes the lowest band poorly, and overstates a localised mode's participation ratio.", "columns": ["per cent of the modes", "their mean diffusivity in mm²/s", "per cent of the conductivity at 300 K", "their mean participation ratio at Γ", "per cent of the infrared intensity at Γ, by the Born charges of every cell"], "by_wavenumber_per_cm": {"0 to 100": [9.2, 0.596, 19.9, 0.21, 1.6], "100 to 200": [18.7, 0.409, 27.1, 0.34, 7.3], "200 to 300": [18.1, 0.316, 18.7, 0.42, 18.6], "300 to 400": [15.7, 0.3, 13.8, 0.39, 26.4], "400 to 500": [13.4, 0.297, 10.1, 0.34, 19.0], "500 to 600": [10.7, 0.293, 6.7, 0.32, 10.5], "600 to 700": [5.4, 0.278, 2.6, 0.25, 4.6], "700 to 800": [3.5, 0.132, 0.7, 0.11, 3.0], "800 to 900": [2.5, 0.054, 0.1, 0.05, 3.6], "900 to 1000": [2.2, 0.075, 0.1, 0.05, 4.1], "1000 to 1100": [0.5, 0.056, 0.0, 0.03, 1.3]}}, "dielectric_response": {"method": "Perturbation theory in r²SCAN+rVV10 by our DFT code, on a shifted 2×2×2 mesh, with the ions' part from the harmonic modes at Γ. One soft mode can dominate that part in a cell, so these are medians over every cell.", "known_error": "These weren't themselves checked against measurements. In 356 oxide cells both constants were a median 2% above those of a method in VASP, whose static constant erred by about 25% against measured oxides. That one was 1.6 to 1.8 times too high for five of nine films with much La or Zr, and only 0.4 to 0.6 of the four highest measured constants, those of Nb₂O₅, SrTa₂O₆, LaLuO₃ and a bismuth borate.", "electronic_dielectric_constant": 4.2, "static_dielectric_constant": 22.5, "mean_born_charges_e": {"La": 4.25, "O": -2.48, "Si": 3.46, "Zr": 5.02}}, "run_times": ["r²SCAN+rVV10 relaxation, perturbation theory with a field and Allen–Feldman sums in our DFT code, 6 runs (97 to 102 atoms): 507 to 626 s each on 16 vCPUs (AMD EPYC, Intel Xeon)."]}